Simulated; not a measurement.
{"formula": "Li2Hg2TeO6", "space_group": "C2/m", "property": "orbital make-up of the electronic states", "method": {"name": "r²SCAN, with Löwdin's projections of the states", "program": "our DFT code", "known_error": "In our tests on 61 crystals, our DFT code and VASP agreed within 0.05 eV on a centre and 1 point on a share nine times in ten, but another choice of orbitals often changes a share by 10 to 60% of itself, and typically moves a centre by 0.1 eV, or by 0.3 for an early metal's d and 0.7 for a metal's p."}, "notes": ["Our DFT code projects the states on free atoms' orbitals, made orthogonal by Löwdin's method, and our own script averages over energy, so counts and shares are approximate.", "A shell's centre is the mean energy of the middle 80% of its filled states, over all its element's atoms, and its marks are the means around their 10% and 90% points. Its count includes its share of the bonds, so a formally empty shell has one too.", "What a shell has below the lowest energy that is counted, as in the 2s bands of N, O and F, is left out, so its count can be short.", "Energies are from the valence-band top, and states are counted down to −12 eV, or −17 for Hg 5d and Te 5s. A shell may have gaps between its marks, so its centre is a mean and needn't be a level. Weight in a distant band can pull a mark far out, and the centre too.", "The shares of the highest filled and the lowest empty state are means over any states that are degenerate with them. Those within 0.3 eV can differ, since a flatter band nearby can outweigh that state.", "These states are calculated without spin–orbit coupling, which would split Hg 5d and Te 5p.", "The remaining notes are on the crystal's structure and ground state.", "The gap in r²SCAN is typically 20 to 30% too narrow, by our tests."], "caution": "Some of these results are doubtful; see the notes after them.", "values": {"filled_shells": {"Hg 5d": {"electrons_per_atom": 9.7, "centre_eV": -5.76, "lower_mark_eV": -6.8, "upper_mark_eV": -3.6}, "Te 5s": {"electrons_per_atom": 0.7, "centre_eV": -9.08, "lower_mark_eV": -9.5, "upper_mark_eV": -6.7}, "Te 5p": {"electrons_per_atom": 1.3, "centre_eV": -4.91, "lower_mark_eV": -7.2, "upper_mark_eV": -3.0}, "O 2p": {"electrons_per_atom": 5.1, "centre_eV": -2.18, "lower_mark_eV": -5.9, "upper_mark_eV": -0.4}}, "shares_within_0.3_eV_of_the_valence_band_top_percent": {"O 2p": 90, "Hg 5d": 4, "the rest": 5}, "shares_within_0.3_eV_of_the_conduction_band_bottom_percent": {"O 2p": 38, "Hg 5d": 11, "Te 5s": 5, "the rest": 46}, "shares_of_the_highest_filled_state_percent": {"O 2p": 88, "Hg 5d": 5, "the rest": 8}, "shares_of_the_lowest_empty_state_percent": {"O 2p": 37, "Hg 5d": 12, "Te 5s": 5, "the rest": 46}}, "structure": {"cell": {"a": 5.463, "b": 9.211, "c": 5.817, "beta": 94.27}, "sites": [["Li", "4g", 0, 0.3456, 0], ["Hg", "4h", 0, 0.1661, 0.5], ["Te", "2a", 0, 0, 0], ["O", "4i", 0.2796, 0, 0.8325], ["O", "8j", 0.154, 0.1576, 0.1937]], "relaxed_in": "r²SCAN", "starting_structure": "a calculated one from the Alexandria database"}, "ground_state": {"method": "r²SCAN", "program": "our DFT code", "energy_above_hull_meV_per_atom": 37, "magnetic_order": "none"}, "notes_on_the_results": {"notes": ["The rest of the states lies in shells that aren't named, such as most elements' outer s, or in no orbital, as between the atoms. At the conduction-band bottom it is so large that the named shells are a poor description. Most metals' empty p shells aren't projected on, so their neighbours' counts and shares take in part of that weight."]}, "run_times": {"this_property": ["Our DFT code, r²SCAN single point with density of states (11 atoms, 180 k-points, 1,440-point k-mesh for the density of states): 26 s on 16 vCPUs (Intel Xeon)."]}}